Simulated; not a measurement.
{"material": "amorphous SiO₂/largely crystalline HfO₂ with an oxide layer of 75% P and 25% La", "family": "dipole layers between amorphous silica and largely crystalline hafnia", "design": {"dopant": "La", "codopant": "P", "share": 75}, "added_cations_1e14_per_cm2": {"La": 1.81, "P": 5.44}, "method": "Learned potentials made this structure. NEP89 quenched the two films, and PET-MAD relaxed them, and then, with every mass set to 25 u, melted the middle of the stack at 5000 K, held it at 3200 K for 4.5 ps, cooled it to 1400 K in 9 ps and then to 100 K, and relaxed it. r²SCAN at 500 eV (PAW, Γ point, dipole correction) then relaxed it for up to 12 steps, towards 0.12 eV/Å. Atoms tagged 0 stayed where the potentials put them, and those tagged 2 moved as one body. The undoped stacks' and crystalline oxides' values were calculated beforehand in the DFT code, with the same PAW files. A threshold shift is the vacuum step of a blank, which is the same stack with a layer of HfO₂, less this stack's. In trials with P alone, no chain of bonds joined the silica to the hafnia in 3 of 16 cells. The shift of such a cell is that of two separate faces with the oxide between them, and not of a bonded gate stack.", "check_against_measurements": "This method missed its check: for six elements, differences between mean shifts were 0.32 V off, where 0.25 was allowed and predicting no change gives 0.44. That supports a large change's direction, and not its size. The other quantities are unchecked. No measured shift was compared for P.", "limits": "There is no silicon channel, gate metal or fixed charge, and the layer was put at the interface by hand. The potentials have no explicit long-range electrostatics. PET-MAD's energies favour large dipoles more than r²SCAN's do, so it probably exaggerates differences between layers. The slab's free faces can set its gap. The melt's height is fixed by an assumed volume for each oxide, which the added thickness mostly repeats.", "note": "This is one small glass. Its step scatters from glass to glass by 0.6 to 1.2 V, depending on the layer, so only the mean of many is a prediction. A state's shares are as the DFT code divides it among the atoms, and another division would give other shares.", "zero_of_the_shifts": "The blank only adds HfO₂ to HfO₂, which should shift nothing, yet its vacuum step lies 0.26 ± 0.05 V from that of the stack with no layer, for an unknown cause. So the zero of these shifts is unsure by about that much, and those from the blank were mostly more negative than the measured ones.", "threshold_shift_of_all_cells_V": {"mean": -0.51, "standard_error": 0.103, "cells": 127, "mean_from_the_stack_with_no_layer": -0.246}, "r2SCAN": {"vacuum_step_hafnia_less_silica_eV": -0.077, "slab_gap_eV": 3.796, "highest_filled_state_shares": {"O": 0.96, "Si": 0.0, "Hf": 0.04, "P": 0.0, "La": 0.0}, "lowest_empty_state_shares": {"O": 0.67, "Si": 0.32, "Hf": 0.0, "P": 0.0, "La": 0.0}, "threshold_shift_V": -0.899, "largest_force_left_eV_per_angstrom": 0.713, "dopants": {"La": {"effective_coordination_number": 5.36, "oxygen_bond_angstrom": 2.425, "share_of_its_oxygens_on_Si": 0.09, "share_of_its_oxygens_on_Hf": 0.55}, "P": {"effective_coordination_number": 3.89, "oxygen_bond_angstrom": 1.537, "share_of_its_oxygens_on_Si": 0.24, "share_of_its_oxygens_on_Hf": 0.38}}, "Si_O_Si_bridges": 45, "oxygens_on_one_Si": 6, "O_O_bonds": 0}, "structure_from_the_learned_potentials": {"cell_angstrom": [10.5, 10.5, 30.0], "elements": "O O O O O O Si O Si Si Si O O O O O Si Si Si O O O O O O Si Si Si O O O Si O O O O Si O O O O Si O O O O Si Si O O Si Si O O Si O O O O O Si Si Si Si O O O Si O O O Si O O Hf O O Hf O Hf O O O Hf O Hf O O O O Hf O Hf Hf Hf Hf O O O O O O Hf O O O Hf O Hf O O O O Hf O O Hf Hf O O O Hf O O Hf O Hf O O O Hf Hf O O O Hf Hf O O O O Hf O O P P O O O O P O O O O O P O La O La O O P O O O O O P", "tags": "10111001101101000101001001100010000101111001000010001111001111100101010121112212222122111221211121121122211112112222121221122112211122122111222111111111111111111111111111", "positions_angstrom": [[7.787, 2.702, 9.634], [5.072, 6.774, 6.399], [5.51, 6.156, 9.894], [8.136, 4.509, 11.685], [1.443, 8.545, 11.783], [7.881, 7.636, 6.061], [1.552, 8.604, 6.404], [5.952, 8.436, 11.011], [3.924, 5.92, 9.686], [4.148, 9.952, 6.236], [8.5, 0.425, 11.645], [4.126, 7.438, 12.778], [2.979, 3.093, 6.306], [3.802, 2.374, 12.217], [3.766, 5.393, 8.129], [9.77, 1.144, 8.493], [4.413, 2.364, 6.537], [5.109, 8.652, 12.415], [8.202, 1.289, 8.897], [3.566, 4.634, 10.619], [1.189, 4.68, 7.888], [5.832, 3.13, 6.229], [2.01, 0.641, 12.074], [2.469, 7.542, 7.268], [9.342, 5.638, 5.34], [1.7, 8.108, 10.211], [3.572, 0.843, 11.771], [9.357, 4.074, 5.787], [6.7, 7.83, 8.253], [0.802, 9.751, 7.268], [0.88, 6.817, 9.723], [0.252, 5.694, 8.749], [4.373, 0.968, 5.689], [9.897, 6.681, 7.748], [2.63, 5.498, 5.805], [7.975, 6.859, 10.35], [3.447, 0.871, 8.69], [8.037, 1.948, 12.063], [1.132, 9.56, 9.61], [5.862, 3.491, 11.381], [9.928, 6.447, 11.981], [7.42, 2.819, 6.509], [1.883, 1.278, 8.507], [4.178, 4.853, 13.114], [0.444, 3.66, 5.699], [4.423, 2.023, 8.126], [1.805, 4.212, 6.431], [0.62, 0.262, 8.507], [6.108, 8.75, 13.752], [3.784, 10.035, 7.829], [9.432, 7.019, 6.208], [6.34, 7.835, 6.675], [3.209, 7.407, 10.019], [9.756, 4.918, 9.753], [6.529, 7.402, 9.849], [2.867, 6.385, 14.998], [8.34, 2.939, 5.101], [7.462, 1.465, 7.442], [7.0, 4.026, 15.62], [3.864, 0.64, 10.207], [4.341, 3.86, 11.85], [8.945, 5.703, 10.918], [3.292, 6.201, 13.497], [3.541, 6.37, 6.854], [8.438, 3.956, 7.185], [7.943, 0.192, 10.097], [2.795, 9.296, 5.531], [7.402, 3.16, 11.131], [5.598, 9.187, 6.111], [10.071, 0.094, 11.616], [0.24, 7.899, 5.665], [0.925, 9.997, 12.287], [7.838, 2.981, 22.881], [8.158, 4.907, 17.624], [0.722, 6.47, 21.026], [7.077, 8.568, 20.507], [7.837, 9.982, 22.881], [3.999, 1.227, 23.378], [9.588, 2.344, 18.306], [1.334, 6.476, 24.473], [7.881, 1.229, 24.838], [10.366, 6.478, 23.079], [10.365, 2.978, 23.081], [5.965, 2.925, 20.792], [2.628, 4.727, 24.849], [1.334, 2.976, 24.474], [9.891, 4.877, 21.25], [1.679, 0.756, 20.191], [9.519, 1.002, 21.223], [7.881, 4.729, 24.836], [6.588, 2.976, 24.468], [4.675, 7.993, 17.302], [9.251, 4.727, 23.365], [2.747, 4.449, 19.016], [0.682, 2.684, 17.209], [5.568, 9.868, 20.878], [0.188, 1.227, 24.894], [9.681, 1.298, 14.247], [1.725, 8.257, 20.405], [5.442, 1.226, 24.899], [4.621, 8.118, 21.323], [4.229, 9.952, 19.302], [1.334, 9.976, 24.474], [0.187, 4.728, 24.895], [2.588, 6.48, 22.892], [2.56, 2.491, 18.021], [9.206, 4.536, 19.376], [7.848, 6.101, 20.02], [3.36, 1.286, 19.494], [10.364, 9.976, 23.082], [2.209, 5.198, 20.687], [9.644, 9.797, 19.357], [5.112, 9.977, 23.086], [6.588, 6.476, 24.467], [2.629, 1.23, 24.85], [5.441, 8.226, 24.899], [3.128, 8.122, 18.806], [9.251, 1.227, 23.366], [10.248, 6.55, 19.192], [2.586, 2.981, 22.89], [7.839, 6.481, 22.881], [6.221, 6.645, 21.069], [5.22, 6.6, 19.235], [2.629, 8.229, 24.847], [4.001, 8.226, 23.376], [9.731, 8.124, 21.298], [8.682, 7.883, 19.292], [5.441, 4.726, 24.899], [7.88, 8.228, 24.835], [5.879, 5.807, 16.907], [0.412, 9.897, 20.902], [8.551, 1.104, 19.471], [0.187, 8.226, 24.896], [5.112, 2.977, 23.086], [1.892, 8.634, 17.509], [6.588, 9.976, 24.468], [9.252, 8.227, 23.365], [7.079, 7.732, 17.952], [4.503, 1.188, 21.298], [2.801, 6.185, 18.12], [5.113, 6.476, 23.084], [3.999, 4.726, 23.377], [2.586, 9.983, 22.891], [0.762, 4.29, 18.49], [6.787, 4.446, 17.07], [0.265, 0.51, 14.923], [6.652, 0.922, 20.052], [0.756, 9.894, 13.938], [1.864, 6.051, 12.603], [6.045, 3.519, 17.97], [8.786, 9.517, 16.575], [0.008, 3.863, 15.861], [7.864, 3.153, 20.068], [0.122, 4.302, 13.003], [5.62, 4.774, 21.374], [8.02, 10.454, 17.449], [7.11, 9.894, 14.099], [0.031, 6.455, 14.361], [1.092, 6.731, 16.515], [7.945, 9.882, 12.753], [8.875, 3.515, 14.371], [1.331, 1.312, 15.612], [4.187, 3.16, 19.833], [5.734, 7.068, 17.834], [9.314, 8.22, 17.153], [4.415, 10.126, 12.44], [8.05, 9.18, 15.189], [10.141, 10.204, 16.124], [6.646, 0.716, 14.497], [0.397, 5.784, 13.062]]}, "structure_after_r2SCAN": {"cell_angstrom": [10.5, 10.5, 30.0], "elements": "O O O O O O Si O Si Si Si O O O O O Si Si Si O O O O O O Si Si Si O O O Si O O O O Si O O O O Si O O O O Si Si O O Si Si O O Si O O O O O Si Si Si Si O O O Si O O O Si O O Hf O O Hf O Hf O O O Hf O Hf O O O O Hf O Hf Hf Hf Hf O O O O O O Hf O O O Hf O Hf O O O O Hf O O Hf Hf O O O Hf O O Hf O Hf O O O Hf Hf O O O Hf Hf O O O O Hf O O P P O O O O P O O O O O P O La O La O O P O O O O O P", "tags": "10111001101101000101001001100010000101111001000010001111001111100101010121112212222122111221211121121122211112112222121221122112211122122111222111111111111111111111111111", "positions_angstrom": [[7.834, 2.69, 9.646], [5.072, 6.774, 6.399], [5.55, 6.106, 9.875], [8.106, 4.48, 11.663], [1.448, 8.471, 11.713], [7.881, 7.636, 6.061], [1.552, 8.604, 6.404], [5.961, 8.425, 10.929], [3.96, 5.886, 9.683], [4.148, 9.952, 6.236], [8.489, 0.362, 11.618], [4.117, 7.367, 12.621], [2.979, 3.093, 6.306], [3.803, 2.31, 12.2], [3.766, 5.393, 8.129], [9.77, 1.144, 8.493], [4.413, 2.364, 6.537], [5.138, 8.573, 12.348], [8.202, 1.289, 8.897], [3.592, 4.579, 10.582], [1.189, 4.68, 7.888], [5.832, 3.13, 6.229], [2.042, 0.54, 12.083], [2.469, 7.542, 7.268], [9.342, 5.638, 5.34], [1.744, 8.078, 10.158], [3.597, 0.769, 11.775], [9.357, 4.074, 5.787], [6.7, 7.83, 8.253], [0.802, 9.751, 7.268], [0.903, 6.801, 9.696], [0.252, 5.694, 8.749], [4.373, 0.968, 5.689], [9.897, 6.681, 7.748], [2.63, 5.498, 5.805], [8.009, 6.841, 10.354], [3.447, 0.871, 8.69], [8.0, 1.856, 12.065], [1.175, 9.547, 9.585], [5.864, 3.384, 11.308], [9.974, 6.317, 11.997], [7.42, 2.819, 6.509], [1.883, 1.278, 8.507], [4.258, 4.79, 13.046], [0.444, 3.66, 5.699], [4.423, 2.023, 8.126], [1.805, 4.212, 6.431], [0.62, 0.262, 8.507], [6.201, 8.486, 13.622], [3.784, 10.035, 7.829], [9.432, 7.019, 6.208], [6.34, 7.835, 6.675], [3.246, 7.375, 9.963], [9.759, 4.902, 9.733], [6.559, 7.362, 9.834], [3.026, 6.32, 14.904], [8.34, 2.939, 5.101], [7.462, 1.465, 7.442], [7.178, 3.092, 15.748], [3.864, 0.599, 10.198], [4.369, 3.776, 11.799], [8.945, 5.648, 10.922], [3.359, 6.126, 13.394], [3.541, 6.37, 6.854], [8.438, 3.956, 7.185], [7.924, 0.156, 10.058], [2.795, 9.296, 5.531], [7.426, 3.1, 11.159], [5.598, 9.187, 6.111], [10.078, 0.102, 11.504], [0.24, 7.899, 5.665], [0.904, 9.927, 12.169], [8.338, 2.456, 22.708], [8.628, 4.268, 17.359], [1.204, 5.987, 20.886], [7.56, 8.032, 20.305], [8.337, 9.457, 22.709], [4.499, 0.702, 23.205], [10.014, 1.568, 17.823], [1.834, 5.951, 24.3], [8.381, 0.704, 24.665], [10.866, 5.953, 22.906], [10.865, 2.453, 22.908], [6.474, 2.432, 20.372], [3.128, 4.202, 24.676], [1.834, 2.451, 24.301], [10.357, 4.399, 21.106], [2.161, 0.184, 19.977], [10.036, 0.454, 21.023], [8.381, 4.203, 24.663], [7.088, 2.45, 24.295], [5.103, 7.331, 17.125], [9.751, 4.202, 23.193], [3.126, 3.918, 18.97], [1.211, 2.185, 17.107], [6.06, 9.36, 20.709], [0.688, 0.701, 24.721], [9.811, 1.263, 14.349], [2.216, 7.718, 20.287], [5.942, 0.7, 24.726], [5.127, 7.6, 21.153], [4.727, 9.402, 19.126], [1.834, 9.45, 24.301], [0.687, 4.202, 24.722], [3.088, 5.955, 22.719], [3.063, 1.959, 17.838], [9.686, 4.068, 19.285], [8.323, 5.573, 19.826], [3.834, 0.736, 19.319], [10.864, 9.451, 22.91], [2.684, 4.699, 20.633], [10.144, 9.238, 19.149], [5.612, 9.451, 22.913], [7.088, 5.95, 24.294], [3.129, 0.705, 24.678], [5.941, 7.7, 24.726], [3.604, 7.607, 18.69], [9.751, 0.702, 23.193], [10.714, 6.054, 18.978], [3.086, 2.456, 22.718], [8.339, 5.955, 22.708], [6.715, 6.112, 20.938], [5.635, 6.024, 19.128], [3.129, 7.704, 24.675], [4.501, 7.701, 23.204], [10.196, 7.596, 21.114], [9.116, 7.383, 19.099], [5.941, 4.201, 24.726], [8.38, 7.703, 24.663], [6.244, 5.078, 16.875], [0.873, 9.369, 20.732], [9.062, 0.551, 19.261], [0.687, 7.7, 24.723], [5.612, 2.451, 22.913], [2.339, 8.193, 17.468], [7.088, 9.45, 24.295], [9.752, 7.701, 23.193], [7.518, 7.025, 17.758], [4.991, 0.65, 21.088], [3.117, 5.659, 18.058], [5.613, 5.95, 22.912], [4.499, 4.201, 23.205], [3.086, 9.457, 22.719], [1.145, 3.535, 18.686], [7.167, 3.768, 17.106], [0.323, 0.274, 14.847], [7.161, 0.403, 19.868], [0.619, 9.691, 13.768], [1.888, 5.927, 12.581], [6.562, 3.009, 18.271], [8.99, 9.032, 16.42], [0.74, 3.697, 15.987], [8.509, 2.563, 19.869], [0.19, 4.048, 12.795], [6.239, 4.211, 21.179], [8.205, 9.794, 17.431], [7.2, 9.596, 14.088], [0.027, 5.949, 14.391], [1.386, 6.334, 16.506], [8.008, 9.784, 12.73], [9.344, 3.571, 14.806], [1.561, 0.873, 15.455], [4.531, 2.654, 19.748], [6.142, 6.428, 17.714], [9.648, 7.746, 16.874], [4.485, 10.066, 12.422], [8.21, 8.762, 15.036], [10.237, 9.895, 15.999], [6.676, 0.305, 14.688], [0.44, 5.523, 12.987]]}, "run_times": ["melt and quench of 2 cells with the learned potential PET-MAD, 64 runs (170 atoms): 2,454 to 5,757 s each on 4 vCPUs (AMD EPYC, Intel Xeon).", "r²SCAN relaxation, 128 runs (170 atoms): 108 to 1,222 s each on 16 vCPUs (AMD EPYC, Intel Xeon).", "HSE06 single point, 4 runs (170 atoms): 408 to 921 s each on 16 vCPUs (AMD EPYC, Intel Xeon)."]}